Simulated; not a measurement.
{"material": "amorphous SiO₂/largely crystalline HfO₂ with an oxide layer of 75% Nb and 25% Ca", "family": "dipole layers between amorphous silica and largely crystalline hafnia", "design": {"dopant": "Ca", "codopant": "Nb", "share": 75}, "added_cations_1e14_per_cm2": {"Ca": 1.81, "Nb": 5.44}, "method": "Learned potentials made this structure. NEP89 quenched the two films, and PET-MAD relaxed them, and then, with every mass set to 25 u, melted the middle of the stack at 5000 K, held it at 3200 K for 4.5 ps, cooled it to 1400 K in 9 ps and then to 100 K, and relaxed it. r²SCAN at 500 eV (PAW, Γ point, dipole correction) then relaxed it for up to 12 steps, towards 0.12 eV/Å. Atoms tagged 0 stayed where the potentials put them, and those tagged 2 moved as one body. The undoped stacks' and crystalline oxides' values were calculated beforehand in the DFT code, with the same PAW files. A threshold shift is the vacuum step of a blank, which is the same stack with a layer of HfO₂, less this stack's.", "check_against_measurements": "This method missed its check: for six elements, differences between mean shifts were 0.32 V off, where 0.25 was allowed and predicting no change gives 0.44. That supports a large change's direction, and not its size. The other quantities are unchecked. No measured shift was compared for Ca. No measured shift was compared for Nb.", "limits": "There is no silicon channel, gate metal or fixed charge, and the layer was put at the interface by hand. The potentials have no explicit long-range electrostatics. PET-MAD's energies favour large dipoles more than r²SCAN's do, so it probably exaggerates differences between layers. The slab's free faces can set its gap. The melt's height is fixed by an assumed volume for each oxide, which the added thickness mostly repeats.", "note": "This is one small glass. Its step scatters from glass to glass by 0.6 to 1.2 V, depending on the layer, so only the mean of many is a prediction. A state's shares are as the DFT code divides it among the atoms, and another division would give other shares.", "zero_of_the_shifts": "The blank only adds HfO₂ to HfO₂, which should shift nothing, yet its vacuum step lies 0.26 ± 0.05 V from that of the stack with no layer, for an unknown cause. So the zero of these shifts is unsure by about that much, and those from the blank were mostly more negative than the measured ones.", "threshold_shift_of_all_cells_V": {"mean": -0.289, "standard_error": 0.073, "cells": 126, "mean_from_the_stack_with_no_layer": -0.029}, "r2SCAN": {"vacuum_step_hafnia_less_silica_eV": -1.357, "slab_gap_eV": 3.519, "highest_filled_state_shares": {"Si": 0.0, "O": 0.95, "Hf": 0.05, "Nb": 0.0, "Ca": 0.0}, "lowest_empty_state_shares": {"Si": 0.01, "O": 0.31, "Hf": 0.04, "Nb": 0.63, "Ca": 0.0}, "threshold_shift_V": -0.556, "largest_force_left_eV_per_angstrom": 0.06, "dopants": {"Ca": {"effective_coordination_number": 4.96, "oxygen_bond_angstrom": 2.311, "share_of_its_oxygens_on_Si": 0.27, "share_of_its_oxygens_on_Hf": 0.55}, "Nb": {"effective_coordination_number": 4.79, "oxygen_bond_angstrom": 1.935, "share_of_its_oxygens_on_Si": 0.26, "share_of_its_oxygens_on_Hf": 0.56}}, "Si_O_Si_bridges": 45, "oxygens_on_one_Si": 7, "O_O_bonds": 0}, "structure_from_the_learned_potentials": {"cell_angstrom": [10.5, 10.5, 29.0], "elements": "Si Si O O O O Si Si O Si Si Si O O Si O O O O O Si Si Si O Si Si O O Si Si O Si O O O O O Si Si O O O O O O O O O O O Si O Si O O O Si O O O Si O O O O O O O O Si Si O O O O O O O O Hf Hf O Hf Hf O O Hf O O Hf Hf O O O Hf O O O O O O O Hf O O Hf Hf Hf Hf O O Hf Hf O O O Hf Hf O O O O O O Hf O O Hf Hf O O O O Hf O O Hf O O O Hf O Hf O O O Nb Nb O O O Ca Nb Nb Nb O O Nb O O O O O O O O O O Ca", "tags": "0101000101110111110101010110000011101111000110111011010110100001100110101222221122222221122112121212111111122221122122211121221212122111112211111111111111111111111111111", "positions_angstrom": [[0.085, 1.847, 6.076], [1.068, 8.14, 9.08], [5.733, 1.923, 8.739], [1.91, 3.651, 11.57], [9.48, 2.924, 5.445], [9.494, 8.159, 6.016], [8.336, 3.964, 6.072], [1.251, 9.364, 12.016], [6.788, 7.422, 5.786], [3.458, 3.293, 11.254], [6.851, 1.048, 9.535], [3.965, 0.228, 11.954], [6.843, 3.628, 5.497], [5.905, 6.286, 13.296], [5.568, 9.105, 10.075], [1.695, 4.339, 14.261], [6.4, 8.448, 11.306], [0.085, 0.021, 12.056], [8.656, 5.58, 5.968], [7.932, 10.057, 12.619], [0.212, 9.227, 6.367], [9.139, 4.508, 11.086], [4.4, 2.756, 8.344], [7.793, 4.055, 11.883], [8.275, 7.118, 6.448], [8.935, 7.149, 9.453], [1.346, 8.864, 10.487], [4.267, 8.167, 5.005], [3.259, 9.254, 5.755], [3.869, 7.798, 8.123], [1.657, 8.867, 5.644], [5.261, 3.991, 5.758], [6.356, 2.264, 13.256], [8.6, 5.89, 10.42], [1.024, 8.146, 13.041], [4.216, 2.88, 5.133], [4.322, 10.027, 10.543], [6.619, 0.685, 12.826], [7.948, 8.669, 11.699], [3.687, 3.37, 9.653], [1.594, 2.156, 5.527], [10.28, 0.24, 5.88], [2.362, 7.375, 8.551], [4.898, 7.856, 9.34], [2.606, 10.09, 12.514], [8.092, 7.309, 8.068], [6.543, 9.987, 9.117], [3.748, 1.8, 11.751], [8.339, 1.515, 9.072], [3.715, 9.208, 7.326], [7.712, 3.108, 13.204], [8.76, 8.527, 10.304], [5.203, 6.975, 5.684], [8.721, 7.827, 12.822], [8.313, 3.641, 7.652], [2.497, 0.345, 18.131], [10.168, 1.075, 13.22], [0.012, 2.103, 7.678], [10.497, 6.94, 9.155], [4.516, 6.73, 7.124], [3.172, 1.799, 5.804], [5.078, 5.465, 5.058], [3.427, 1.845, 7.415], [10.212, 4.553, 12.36], [9.733, 3.562, 9.899], [3.462, 0.288, 5.248], [4.916, 3.97, 7.371], [5.172, 10.451, 12.986], [6.686, 1.061, 11.143], [9.313, 2.744, 8.546], [1.029, 3.713, 12.912], [0.502, 9.185, 7.986], [2.761, 2.658, 16.562], [4.285, 4.263, 22.182], [1.809, 2.507, 23.94], [4.618, 6.012, 23.994], [9.868, 2.505, 23.995], [1.809, 6.01, 23.941], [5.619, 9.396, 20.027], [6.79, 7.979, 16.74], [3.175, 9.509, 22.467], [7.058, 9.511, 23.939], [5.763, 7.758, 23.569], [0.511, 4.255, 23.57], [4.285, 0.76, 22.183], [1.758, 7.76, 21.981], [0.51, 7.756, 23.568], [8.353, 9.576, 16.524], [8.155, 2.216, 16.473], [0.514, 0.756, 23.57], [8.426, 9.508, 22.467], [0.29, 2.685, 19.576], [2.831, 7.724, 18.448], [9.538, 0.757, 22.182], [4.057, 2.616, 18.304], [7.008, 7.756, 21.982], [0.052, 8.216, 18.174], [1.809, 9.508, 23.94], [7.949, 7.949, 18.362], [7.059, 6.011, 23.941], [5.178, 4.396, 18.044], [2.871, 9.57, 20.324], [6.797, 4.354, 19.877], [0.102, 3.452, 16.896], [5.56, 2.737, 19.988], [1.331, 7.78, 19.814], [1.395, 4.358, 19.938], [3.174, 6.012, 22.467], [5.76, 0.758, 23.569], [4.617, 9.508, 23.994], [7.056, 2.508, 23.939], [4.11, 9.445, 18.613], [9.082, 2.416, 18.368], [9.868, 6.006, 23.992], [1.758, 4.259, 21.984], [5.514, 5.979, 20.108], [8.424, 2.506, 22.468], [8.425, 6.007, 22.467], [4.615, 2.512, 23.995], [5.321, 7.565, 18.154], [2.83, 2.5, 20.073], [5.64, 9.753, 16.902], [9.535, 4.254, 22.183], [8.126, 2.494, 20.266], [3.175, 2.511, 22.467], [7.008, 0.758, 21.983], [10.282, 0.63, 18.14], [5.76, 4.26, 23.57], [6.695, 4.03, 16.371], [7.005, 4.26, 21.984], [8.022, 5.999, 20.402], [1.758, 0.761, 21.982], [9.536, 7.758, 22.18], [6.776, 7.642, 19.96], [1.991, 9.067, 15.665], [2.902, 5.936, 20.378], [6.454, 0.879, 19.996], [2.528, 4.572, 18.189], [4.286, 7.76, 22.18], [9.868, 9.506, 23.994], [1.446, 0.768, 19.765], [0.391, 6.007, 19.837], [4.034, 6.037, 18.725], [8.214, 9.436, 20.331], [0.276, 9.601, 20.149], [4.928, 4.491, 15.224], [1.497, 7.578, 14.87], [6.863, 0.763, 16.42], [7.782, 3.992, 14.548], [4.272, 4.373, 12.125], [1.443, 6.107, 16.184], [1.279, 0.665, 16.264], [8.705, 9.143, 14.528], [1.627, 4.18, 16.287], [4.437, 5.448, 13.724], [9.906, 7.824, 15.082], [7.834, 4.061, 18.159], [9.327, 9.447, 18.67], [7.019, 6.021, 16.283], [7.13, 0.382, 14.612], [5.594, 2.164, 16.683], [7.682, 0.714, 18.407], [0.823, 2.178, 13.451], [4.826, 0.84, 18.769], [8.874, 1.991, 12.943], [7.09, 8.227, 14.768], [10.027, 0.201, 14.583], [3.149, 6.811, 14.174], [7.978, 6.163, 14.102]]}, "structure_after_r2SCAN": {"cell_angstrom": [10.5, 10.5, 29.0], "elements": "Si Si O O O O Si Si O Si Si Si O O Si O O O O O Si Si Si O Si Si O O Si Si O Si O O O O O Si Si O O O O O O O O O O O Si O Si O O O Si O O O Si O O O O O O O O Si Si O O O O O O O O Hf Hf O Hf Hf O O Hf O O Hf Hf O O O Hf O O O O O O O Hf O O Hf Hf Hf Hf O O Hf Hf O O O Hf Hf O O O O O O Hf O O Hf Hf O O O O Hf O O Hf O O O Hf O Hf O O O Nb Nb O O O Ca Nb Nb Nb O O Nb O O O O O O O O O O Ca", "tags": "0101000101110111110101010110000011101111000110111011010110100001100110101222221122222221122112121212111111122221122122211121221212122111112211111111111111111111111111111", "positions_angstrom": [[0.085, 1.847, 6.076], [1.073, 8.15, 9.078], [5.733, 1.923, 8.739], [1.842, 3.728, 11.493], [9.48, 2.924, 5.445], [9.494, 8.159, 6.016], [8.336, 3.964, 6.072], [1.21, 9.439, 11.965], [6.788, 7.422, 5.786], [3.393, 3.346, 11.209], [6.851, 1.057, 9.523], [3.918, 0.289, 11.916], [6.843, 3.628, 5.497], [5.881, 6.338, 13.218], [5.536, 9.141, 10.063], [1.558, 4.477, 14.156], [6.372, 8.489, 11.291], [0.044, 0.1, 11.974], [8.656, 5.58, 5.968], [7.907, 10.108, 12.563], [0.212, 9.227, 6.367], [9.062, 4.546, 11.017], [4.4, 2.756, 8.344], [7.703, 4.06, 11.756], [8.275, 7.118, 6.448], [8.929, 7.189, 9.446], [1.363, 8.922, 10.451], [4.267, 8.167, 5.005], [3.259, 9.254, 5.755], [3.869, 7.798, 8.123], [1.657, 8.867, 5.644], [5.261, 3.991, 5.758], [6.275, 2.321, 13.204], [8.537, 5.936, 10.386], [0.953, 8.224, 12.984], [4.216, 2.88, 5.133], [4.291, 10.078, 10.512], [6.572, 0.736, 12.791], [7.922, 8.718, 11.655], [3.656, 3.39, 9.618], [1.594, 2.156, 5.527], [10.28, 0.24, 5.88], [2.362, 7.375, 8.551], [4.873, 7.872, 9.355], [2.561, 10.152, 12.484], [8.092, 7.309, 8.068], [6.534, 9.998, 9.109], [3.68, 1.862, 11.731], [8.346, 1.519, 9.083], [3.715, 9.208, 7.326], [7.621, 3.172, 13.111], [8.748, 8.579, 10.272], [5.203, 6.975, 5.684], [8.7, 7.88, 12.773], [8.313, 3.641, 7.652], [2.292, 0.425, 17.997], [10.099, 1.153, 13.128], [0.012, 2.103, 7.678], [10.497, 6.959, 9.197], [4.516, 6.73, 7.124], [3.172, 1.799, 5.804], [5.078, 5.465, 5.058], [3.427, 1.845, 7.415], [10.114, 4.624, 12.296], [9.721, 3.599, 9.873], [3.462, 0.288, 5.248], [4.916, 3.97, 7.371], [5.122, 10.5, 12.944], [6.658, 1.1, 11.12], [9.313, 2.744, 8.546], [0.943, 3.799, 12.819], [0.502, 9.185, 7.986], [2.587, 2.746, 16.435], [4.04, 4.365, 22.025], [1.563, 2.609, 23.783], [4.372, 6.114, 23.837], [9.622, 2.607, 23.838], [1.564, 6.112, 23.784], [5.398, 9.488, 19.864], [6.615, 8.078, 16.602], [2.93, 9.611, 22.31], [6.812, 9.613, 23.782], [5.517, 7.86, 23.412], [0.266, 4.357, 23.413], [4.04, 0.862, 22.026], [1.512, 7.862, 21.824], [0.265, 7.858, 23.412], [8.215, 9.675, 16.429], [8.006, 2.304, 16.327], [0.268, 0.858, 23.413], [8.18, 9.61, 22.31], [0.082, 2.781, 19.448], [2.637, 7.823, 18.314], [9.292, 0.859, 22.025], [3.884, 2.73, 18.182], [6.762, 7.858, 21.825], [-0.147, 8.292, 18.032], [1.563, 9.61, 23.783], [7.755, 8.043, 18.225], [6.814, 6.113, 23.784], [5.026, 4.508, 17.914], [2.655, 9.672, 20.171], [6.577, 4.456, 19.715], [-0.069, 3.606, 16.77], [5.348, 2.832, 19.839], [1.127, 7.87, 19.664], [1.188, 4.46, 19.785], [2.929, 6.114, 22.31], [5.515, 0.86, 23.412], [4.372, 9.611, 23.837], [6.81, 2.61, 23.782], [3.905, 9.546, 18.45], [8.898, 2.511, 18.24], [9.623, 6.108, 23.835], [1.512, 4.361, 21.827], [5.284, 6.088, 19.972], [8.179, 2.608, 22.311], [8.18, 6.109, 22.31], [4.37, 2.614, 23.838], [5.128, 7.649, 17.987], [2.62, 2.583, 19.943], [5.474, 9.854, 16.748], [9.29, 4.356, 22.026], [7.904, 2.586, 20.118], [2.93, 2.613, 22.31], [6.762, 0.86, 21.826], [10.093, 0.727, 17.993], [5.515, 4.362, 23.414], [6.552, 4.133, 16.236], [6.76, 4.362, 21.827], [7.791, 6.101, 20.237], [1.512, 0.863, 21.825], [9.291, 7.86, 22.023], [6.553, 7.735, 19.805], [1.97, 9.154, 15.593], [2.677, 6.041, 20.222], [6.24, 0.966, 19.84], [2.379, 4.624, 18.073], [4.041, 7.863, 22.024], [9.622, 9.608, 23.837], [1.239, 0.862, 19.618], [0.177, 6.098, 19.68], [3.832, 6.138, 18.577], [7.989, 9.557, 20.172], [0.058, 9.693, 20.006], [4.787, 4.582, 15.119], [1.448, 7.673, 14.805], [6.703, 0.869, 16.304], [7.688, 4.084, 14.436], [4.204, 4.447, 12.054], [1.42, 6.21, 16.126], [1.175, 0.751, 16.109], [8.642, 9.217, 14.457], [1.482, 4.28, 16.166], [4.374, 5.557, 13.615], [9.862, 7.926, 15.049], [7.662, 4.15, 18.024], [9.136, 9.535, 18.524], [6.872, 6.116, 16.165], [7.064, 0.441, 14.512], [5.434, 2.267, 16.553], [7.487, 0.82, 18.257], [0.746, 2.267, 13.365], [4.624, 0.936, 18.61], [8.792, 2.053, 12.869], [7.019, 8.31, 14.65], [9.961, 0.285, 14.494], [3.106, 6.92, 14.094], [7.956, 6.243, 14.057]]}, "run_times": ["melt and quench of 2 cells with the learned potential PET-MAD, 64 runs (169 atoms): 3,051 to 6,367 s each on 4 vCPUs (AMD EPYC).", "r²SCAN relaxation, 128 runs (169 atoms): 98 to 828 s each on 16 vCPUs (AMD EPYC, Intel Xeon).", "HSE06 single point, 3 runs (169 atoms): 492 to 898 s each on 16 vCPUs (AMD EPYC, Intel Xeon)."]}